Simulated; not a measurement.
{"film": "amorphous In–Ga–Zn oxide (In:Ga:Zn = 3:1:2)", "defect": "one added H", "series": "Added H atoms in amorphous In–Ga–Zn oxide (In:Ga:Zn = 3:1:2), from site to site", "method": "Plane-wave PAW DFT in our DFT code, at the one k-point (¼, ¼, ¼) and at the film's own fixed lattice. r²SCAN found the structures, with the middle of a smooth cutoff at 330 eV in the searches and then at 540 eV. HSE06, DD-PBE0 and HISS are single points at those structures, at 510 eV. DD-PBE0 has 1/ε∞ = 0.26 of exact exchange, by the film's calculated ε∞, and HISS is a double range-separated hybrid. An even number of electrons was relaxed without spin, and then tested for a lower magnetic state in r²SCAN, but in the hybrids only at saddles with a narrow gap. \"HSE06, relaxed\" is no single point, but has each structure converged again in HSE06. At each charge DFT relaxed starting structures about the site, and for a full shell that stayed there a learned potential proposed more. The lowest form at the site was taken, which needn't be the lowest in the cell. Where hops were searched, it then settled, step by step, into any lower minimum that it reaches with its electrons kept, either over less than 0.2 eV or, if that minimum is no hop away, by a way no higher than its lowest hop. Values are for the settled form unless they say otherwise. H was searched throughout one sphere, of radius 3.5 Å about an O, so its forms lie at different places. At +1 it's a hydroxyl. At −1 it was searched as H⁻ on metal, and separately as a hydroxyl beside two electrons that metals trap within 4.2 Å of the H, and a level takes the lower of those in each method unless it says otherwise. That second search mostly began by drawing two metals together as the O between them made way. It had no learned potential, hops or settling, so how fast its form arises is unknown, and charge 0 wasn't started from it. A formation energy has the Fermi level at the conduction edge, counts O from ½O₂ and H from ½H₂ at rest, and has Kumagai and Oba's correction for a charge's images. A level (q/q′) is the Fermi level at which those charges tie. Levels are counted from the same method's conduction edge in the perfect cell, with its atoms at rest, so a negative one is in the gap and a positive one in the band. That edge is at Γ, from a 2×2×2 mesh. Electrons that spread over more than a quarter of the atoms are the band's, and give no value. Atoms' shares and charges, lengths and harmonic wavenumbers are r²SCAN's. A free energy adds the ideal gas and three modes for each atom that comes or goes, and no other change in the film's vibrations or edges. To see whether the glass itself had relaxed, each full shell's form was undone, with any missing O put back in the best of up to 25 holes. A form one hop away wasn't, and may include such a gain. It's the end of one of the lowest few hops, and others may end lower. In, Ga and Zn count as bonded to O within 2.65, 2.35 and 2.5 Å, and to H within 2.45, 2.2 and 2.25. A bond to O is broken or made if it passes that by 0.15 Å on both sides. Coordinates are in Å from the O, the vacant site, the H or the middle of two H.", "film's_making": "The film is modelled by 7 cubic, periodic and stoichiometric cells of 168 atoms, with no surface and no hydrogen of their own. A learned potential cooled each from a melt, at 10 K/ps from 1,900 to 700 K, at no pressure. 1 more of this film's cells was dropped for beginning to crystallise. r²SCAN relaxed the cells to zero pressure, though a cube keeps a shear stress of about 1 GPa, and aged them: it put a vacancy (neutral, and +2) or a proton at each O, or a hydride beside each metal atom, relaxed, undid that and relaxed again, and kept any form that was over 0.04 eV lower with no O–O or metal–metal bond. A wider search can still find lower ones. A sputtered or ALD film isn't made so, and its structure may differ.", "known_errors": "At 34 sites r²SCAN's search was repeated with twice the effort and another seed. Of their 60 forms, 49 kept their energy within 0.05 eV. Seven came out lower, by up to 0.4 eV (about 30% of r²SCAN's gap), and four higher, by up to 0.75. Forms in five compositions were relaxed again in cells eight times as large, in r²SCAN at the lower cutoff and with no new search. Some bare vacancies then gave their electrons to the band, and fell by 0.4 to 1.5 eV (30% of r²SCAN's gap or more), so the small cell can hold forms that a film wouldn't. They were all three neutral ones whose filled level lay within 0.3 eV of the conduction edge, three of 13 from there to 0.7, and seven of nine at +1 within 0.6, but none of 13 deeper forms. With electrons kept at the defect, 39 levels moved by 0.05 eV (root mean square; 4% of that gap), and 81 formation energies by 0.06, but 20 others, in which more than five atoms move over 0.5 Å, by 0.18 (15%). At the same structures, 16 r²SCAN levels differed in VASP by 0.04 eV, and 40 formation energies by 0.07 (root mean squares; 3 and 5% of the gap). From each method's conduction edge, 29 levels lay on average 0.57 eV higher in r²SCAN than in the RPA with G₀W₀'s edge, and 0.40 higher in HSE06 (19 and 14% of G₀W₀'s gap). DD-PBE0's and HISS's differed from the RPA's by 2 and 5% of it (root mean squares), though their gaps are 17% wider. Those tests were made before the hydroxyl was searched at −1. With about twice the starts its energy stayed within 0.05 eV at 17 of 24 sites, fell at six, by up to 0.3 eV (about 25% of r²SCAN's gap), and rose at one, by 0.4. A site then also starts from the whole cell's other minima, which lowered about one in eight, by a median of 0.3 eV and up to 1.2. Others may be missed by as much. In cells eight times as large, 20 forms with two electrons trapped beside one H were relaxed again too. Five of the nine whose filled level lay over r²SCAN's conduction edge or within 0.3 eV of it gave them to the band, but none of 11 deeper ones. With their electrons kept, their levels moved by 0.05 eV (root mean square; 3% of r²SCAN's gap). With the hydroxyl, 13 r²SCAN levels differed in VASP by 0.02 eV (2% of the gap), and 11 lay on average 0.57 eV over the RPA's, HSE06's 0.36 over, DD-PBE0's 0.04 under and HISS's 0.06 over (19, 12, 1 and 2% of G₀W₀'s gap). The correction for images puts its whole charge at the H, which by a model of two point charges lowers its level by about 0.02 eV.", "lab_check": "We found no measured thermodynamic level or formation energy of this defect in an amorphous film, so those and their trends with composition are unchecked. r²SCAN and HSE06 make H a shallow donor in crystalline ZnO, In₂O₃ and β-Ga₂O₃, as H or muonium is observed to be, while DD-PBE0 and HISS put its (+1/−1) level 0.3 eV under β-Ga₂O₃'s conduction edge. In dense amorphous InGaZnO₄ each method makes the lowest H⁺ stabler than the lowest H⁻ up to the conduction edge, in all eight cells, and in HSE06 no neutral atom was stable at any of 58 sites, as measured carriers and muons imply. A hydroxyl beside two trapped electrons, which was searched after that check, is stabler than the cell's lowest H⁺ at the edge in one of them in DD-PBE0 and HISS, and in none in r²SCAN or HSE06. With no bar set, H⁻'s filled level there (at the 50 or so sites where it stood out from the valence band) was on average 27% shallower in HSE06 than a measured state that grows with H but may be OH's, and 3 to 6% deeper in HISS and DD-PBE0. Five of hydrogen's harmonic wavenumbers in crystalline ZnO and In₂O₃ were 5.3% from measured ones in r²SCAN (root mean square, with the stretches' anharmonicity taken out), which just misses our bar of 5%. HSE06's gap of amorphous InGaZnO₄ is 21% under measured ones, and DD-PBE0's and HISS's are 8 to 9% over.", "cell": {"atoms": "In36 Ga12 Zn24 O96", "side_Å": 12.86, "film's_density_g/cm³": 6.19}, "site": "cell 6, site 94, an O that was chosen at random, apart from its cell's others", "cell's_gap_eV": {"r²SCAN": 1.11, "HSE06": 2.2, "DD-PBE0": 2.98, "HISS": 3.09, "HSE06, relaxed": 2.25}, "calculated_static_permittivity_in_the_correction": 13.9, "charges": [{"charge": "+1", "starting_structures": "56, of which 16 went to another place or bonding", "hydrogen_is": "a hydroxyl", "hydrogen": [{"nearest_O_Å": 0.98, "next_O_Å": 2.15, "between_those_O_Å": 3.12, "nearest_O's_metals": "Zn at 2.11 Å (4 O), In at 2.17 Å (5 O), In at 2.34 Å (6 O)", "Bader_charge_e": 0.59}], "from_the_chosen_site_Å": 3.32, "film's_change": {"furthest_move": "O by 0.34 Å"}, "atoms_within_3.5_Å_xyz": "H 0.00 0.00 0.00; O -0.40 -0.59 -0.67; O 1.11 1.12 1.46; Zn 0.03 -2.41 0.31; In -2.05 0.68 -1.28; O -0.59 2.32 -0.91; O 2.55 0.11 -0.92; Zn 1.31 1.88 -1.50; Ga 2.63 0.28 0.89; In 1.25 -1.03 -2.27; O 0.26 -1.89 2.10; Zn -0.13 1.32 2.95; O 1.66 -2.70 -0.69; O -2.60 -1.07 1.79", "H's_wavenumbers_cm⁻¹": [3484, 1051, 820], "formation_energy_eV": {"r²SCAN": -0.95, "HSE06": -0.78, "DD-PBE0": -0.45, "HISS": -0.41, "HSE06, relaxed": -0.75}, "of_which_the_images'_correction_in_r²SCAN_eV": 0.11, "a_lower_form_one_hop_away": {"hop": "the proton moves to another O", "barrier_in_r²SCAN_eV": 0.7, "formation_energy_eV": {"r²SCAN": -1.2, "HSE06": -1.12, "DD-PBE0": -0.79, "HISS": -0.85, "HSE06, relaxed": -1.12}}, "to_add_for_a_free_energy_eV": {"for its H, against 0.05 bar of H₂": {"100 °C": 0.45, "250 °C": 0.57}}}, {"charge": "0", "searched_without": "any start from the hydroxyl beside trapped electrons, which with one electron may be a form too, and the lowest", "starting_structures": "2, of which 2 gave electrons to the conduction band", "no_form": "r²SCAN found none here, and the hybrids weren't tried."}, {"charge": "−1", "searched_as": "H⁻ on metal", "starting_structures": "45, of which 9 went to another place or bonding and 16 gave electrons to the conduction band", "hydrogen_is": "H on metal", "hydrogen": [{"nearest_O_Å": 2.24, "its_metals": "Zn at 1.74 Å (4 O), In at 1.75 Å (4 O)", "Bader_charge_e": -0.39}], "from_the_chosen_site_Å": 3.09, "film's_change": {"furthest_move": "O by 1.36 Å", "move_over_0.5_Å": "3 O", "bonds_broken": "1 In–O and 2 Zn–O", "bonds_made": "1 In–O and 1 Zn–O"}, "atoms_within_3.5_Å_xyz": "H 0.00 0.00 0.00; Zn -0.36 -1.18 1.24; In 1.09 1.37 0.08; O -2.10 -0.70 0.32; O 0.06 -1.89 -1.45; O -0.41 2.16 1.60; O 2.71 0.16 0.46; In -2.30 1.36 0.94; In -1.97 -1.02 -1.77; O 1.16 -2.56 1.14; O 0.21 -0.33 3.01; O 1.06 2.14 -1.92; O -0.89 0.06 -3.09; O -1.90 2.43 -1.02; Ga 1.04 -3.19 -0.63", "H's_wavenumbers_cm⁻¹": [1830, 829, 618], "highest_filled_Kohn–Sham_level_with_over_8%_on_H,_where_near_or_over_the_valence_edge_eV": {"r²SCAN": -0.67, "HSE06": -1.56, "DD-PBE0": -2.33, "HISS": -2.35, "HSE06, relaxed": -1.64}, "formation_energy_eV": {"r²SCAN": 1.89, "HSE06": 1.7, "DD-PBE0": 1.35, "HISS": 1.28, "HSE06, relaxed": 1.66}, "of_which_the_images'_correction_in_r²SCAN_eV": 0.09, "to_add_for_a_free_energy_eV": {"for its H, against 0.05 bar of H₂": {"100 °C": 0.32}}}, {"charge": "−1", "searched_as": "a hydroxyl beside two trapped electrons", "starting_structures": "96, of which 74 gave electrons to the conduction band, 3 went to another place or bonding and 3 trapped their charge elsewhere in the film", "hydrogen_is": "a hydroxyl", "hydrogen": [{"nearest_O_Å": 0.972, "next_O_Å": 2.14, "between_those_O_Å": 3.03, "nearest_O's_metals": "Zn at 1.95 Å (4 O), In at 2.26 Å (5 O), In at 2.47 Å (7 O)", "Bader_charge_e": 0.59}], "trapped_electrons": {"of_the_highest_filled_level": "Ga with 3 O has 25% (and gains 0.78 e), In with 5 O has 10% (and gains 0.24 e)", "closest_of_those_metals": "Ga–In at 2.68 Å, against 3.17 in the perfect film"}, "from_the_chosen_site_Å": 3.2, "film's_change": {"furthest_move": "O by 1.51 Å", "move_over_0.5_Å": "1 O and 1 Zn", "bonds_broken": "1 Ga–O", "bonds_made": "1 In–O"}, "atoms_within_3.5_Å_xyz": "H 0.00 0.00 0.00; O -0.20 0.80 0.51; O -0.30 -1.32 -1.66; O -0.46 1.71 -1.90; Zn -0.41 0.88 2.45; In 1.62 2.12 0.71; Ga 2.75 -0.25 0.14; O 0.33 -2.46 1.30; In -1.84 -0.05 -2.11; Zn 0.07 -2.86 -0.53; Zn 1.43 1.18 -2.35; In -1.79 2.54 -0.22; O -3.04 0.82 -0.47; O 2.67 -0.55 -1.70; O -2.56 -1.75 0.99; O -1.55 -0.47 2.97; Ga -1.19 -2.31 2.28; O -1.91 2.19 1.89", "H's_wavenumbers_cm⁻¹": [3592, 796, 744], "trapped_electrons'_Kohn–Sham_level_eV": {"r²SCAN": 0.11, "HSE06": -0.32, "DD-PBE0": -1.01, "HISS": -0.73, "HSE06, relaxed": -0.53}, "formation_energy_eV": {"r²SCAN": 2.13, "HSE06": 2.11, "DD-PBE0": 1.79, "HISS": 2.02, "HSE06, relaxed": 2.03}, "of_which_the_images'_correction_in_r²SCAN_eV": 0.08, "to_add_for_a_free_energy_eV": {"for its H, against 0.05 bar of H₂": {"100 °C": 0.43}}, "relaxed_at_+1,_in_r²SCAN_at_the_lower_cutoff": {"over_the_form_given_at_+1_eV": 0.51, "film's_furthest_atom_from_its_first_place_Å": 0.31}}], "level_(+1/−1)_from_the_conduction_edge_eV": {"r²SCAN": 1.42, "HSE06": 1.24, "DD-PBE0": 0.9, "HISS": 0.84, "HSE06, relaxed": 1.21}, "that_level_with_each_form_at_−1_eV": {"searched as H⁻ on metal": {"r²SCAN": 1.42, "HSE06": 1.24, "DD-PBE0": 0.9, "HISS": 0.84, "HSE06, relaxed": 1.21}, "searched as a hydroxyl beside two trapped electrons": {"r²SCAN": 1.54, "HSE06": 1.45, "DD-PBE0": 1.12, "HISS": 1.22, "HSE06, relaxed": 1.39}}, "that_level_with_the_lower_forms_one_hop_away_eV": {"r²SCAN": 1.54, "HSE06": 1.41, "DD-PBE0": 1.07, "HISS": 1.06, "HSE06, relaxed": 1.39}, "stable_charge_at_the_conduction_edge,_before_any_hop": {"r²SCAN": "+1", "HSE06": "+1", "DD-PBE0": "+1", "HISS": "+1", "HSE06, relaxed": "+1"}, "those_methods_agree_on_it": true, "notes": ["In the second form at −1, in r²SCAN, the highest filled level lies over the conduction edge or within 0.3 eV of it, so in a larger cell the band may take its electrons."], "note_on_the_runs": "A run of rough relaxations has up to four, with the time of all and the steps of the longest.", "run_times": ["rough r²SCAN relaxations of a search, in our DFT code, 33 runs (168 to 169 atoms): 51 to 752 s each on 8 vCPUs (AMD EPYC).", "relaxations with a learned potential, and not DFT, 2 runs (169 atoms): 7 to 10 s each on one shared H100.", "r²SCAN relaxation and single point, in our DFT code, 4 runs (168 to 169 atoms): 220 to 490 s each on 8 vCPUs (AMD EPYC, Intel Xeon).", "single points in HSE06, DD-PBE0, HISS, with the search for lower states, in our DFT code, 2 runs (169 atoms): 49 to 51 s each on one H100.", "HSE06 relaxation and single point, in our DFT code, 3 runs (168 to 169 atoms): 21 to 32 s each on one H200.", "r²SCAN force constants by finite differences, in our DFT code, 3 runs (169 atoms): 219 to 342 s each on 8 vCPUs (AMD EPYC).", "single points in HSE06, DD-PBE0, HISS, with the search for lower states, in our DFT code, 2 runs (168 to 169 atoms): 38 to 40 s each on one H200.", "the molecule H₂ in each method, in our DFT code (2 atoms): 46 s on one H200.", "rough r²SCAN relaxations of a search, in our DFT code, 26 runs (168 to 169 atoms): 207 to 2,471 s each on 4 vCPUs (AMD EPYC, Intel Xeon).", "HSE06 relaxation and single point, in our DFT code (169 atoms): 33 s on one H100.", "single points in r²SCAN, HSE06, DD-PBE0, HISS, with the search for lower states, in our DFT code (168 atoms): 137 s on one H200.", "single points in HSE06, with the search for lower states, in our DFT code (168 atoms): 41 s on one H200."]}